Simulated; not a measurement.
{"formula": "BaSc2(SeO3)4", "space_group": "P-1", "property": "phonon spectrum", "method": {"name": "harmonic phonons by finite displacements in r²SCAN", "program": "Our DFT code for the forces and phonopy 4.13 for the interpolation, with our own scripts for the force constants and sums", "known_error": "In our tests of r²SCAN, 11 of 136 crystals with a measured structure had an imaginary mode, and in 7 crystals whose lowest mode was at 20i to 73i cm⁻¹, VASP's lay within 9 cm⁻¹ of it."}, "notes": ["The force constants are from frozen waves at 8 distinct wavevectors, on a superlattice that is at least 10 Å across.", "The LO–TO splitting is from Born charges and ε∞ found by perturbation theory in our DFT code with r²SCAN.", "The zone's boundary is listed only where a wave doubles the cell.", "The dispersion's lines are in the reciprocal axes of the conventional cell, and run from Γ up to the wave that doubles the primitive cell. A point with * is interpolated, which is least sure for the lowest branches, and can make a real mode imaginary. At ζ = 0 the longitudinal modes have their shift for that direction.", "A negative frequency is an imaginary one.", "Wavevectors q are in the reciprocal axes of the conventional cell.", "The remaining notes are on the crystal's structure and ground state.", "The gap in r²SCAN is typically 20 to 30% too narrow, by our tests."], "caution": "Some of these results are doubtful; see the notes after them.", "values": {"has_imaginary_modes": true, "most_imaginary_frequency_cm-1": -16, "most_imaginary_at": "q = (0, 0, 1/2)", "highest_frequency_cm-1": 894, "optical_frequencies_at_gamma_cm-1": [34, 70, 74, 78, 88, 96, 98, 109, 118, 122, 127, 137, 142, 151, 158, 164, 183, 201, 203, 221, 226, 241, 249, 263, 281, 281, 297, 306, 308, 336, 348, 353, 394, 398, 411, 427, 430, 440, 464, 471, 518, 524, 669, 687, 701, 709, 720, 726, 731, 829, 837, 847, 859, 883], "frequencies_at_zone_boundary_cm-1": {"q = (0, 0, 1/2)": [-16, 35, 46, 54, 63, 65, 80, 86, 92, 94, 105, 124, 132, 132, 136, 142, 148, 166, 173, 189, 196, 211, 214, 227, 235, 246, 253, 273, 280, 312, 322, 327, 344, 350, 355, 398, 400, 412, 422, 442, 445, 461, 471, 507, 552, 684, 686, 710, 719, 720, 726, 812, 830, 841, 842, 866, 881], "q = (0, 1/2, 1/2)": [23, 44, 51, 63, 64, 77, 80, 89, 90, 92, 111, 116, 128, 131, 131, 147, 148, 165, 173, 187, 187, 209, 212, 228, 239, 247, 262, 266, 278, 303, 321, 321, 325, 352, 366, 389, 401, 409, 425, 443, 450, 466, 468, 500, 565, 680, 689, 702, 710, 723, 735, 765, 821, 840, 857, 865, 890], "q = (0, 1/2, 0)": [28, 44, 50, 62, 63, 70, 76, 76, 96, 107, 113, 119, 124, 129, 139, 141, 148, 160, 176, 185, 194, 205, 210, 222, 242, 258, 260, 263, 278, 302, 315, 326, 339, 352, 377, 388, 398, 416, 426, 436, 440, 476, 486, 517, 542, 678, 682, 707, 708, 722, 726, 772, 809, 844, 857, 866, 894], "q = (1/2, 0, 0)": [39, 53, 62, 62, 71, 85, 92, 96, 98, 107, 109, 116, 128, 136, 145, 156, 161, 177, 183, 205, 206, 211, 212, 223, 245, 250, 253, 274, 275, 282, 297, 314, 323, 341, 370, 390, 409, 425, 432, 446, 455, 459, 475, 503, 513, 682, 686, 706, 720, 741, 747, 809, 836, 836, 851, 872, 883], "q = (1/2, 1/2, 1/2)": [42, 46, 61, 65, 74, 88, 88, 99, 103, 111, 120, 131, 131, 136, 142, 149, 160, 173, 174, 188, 204, 206, 220, 230, 246, 252, 255, 266, 276, 282, 300, 309, 325, 358, 362, 385, 401, 421, 440, 441, 450, 472, 473, 504, 513, 673, 696, 701, 724, 737, 756, 805, 810, 836, 849, 868, 892], "q = (1/2, 1/2, 0)": [46, 53, 56, 69, 76, 80, 81, 92, 92, 99, 107, 121, 132, 138, 152, 157, 158, 170, 186, 196, 208, 211, 219, 232, 241, 248, 250, 266, 270, 276, 304, 323, 326, 355, 373, 376, 407, 422, 435, 447, 447, 468, 472, 498, 521, 677, 694, 701, 727, 736, 747, 788, 832, 836, 858, 860, 894], "q = (1/2, 0, 1/2)": [49, 58, 61, 68, 77, 80, 85, 85, 92, 104, 119, 123, 130, 140, 142, 150, 166, 173, 190, 194, 203, 210, 219, 232, 246, 247, 261, 266, 267, 285, 301, 316, 328, 340, 362, 378, 406, 424, 428, 438, 459, 462, 483, 506, 511, 677, 694, 701, 726, 737, 758, 800, 835, 836, 859, 860, 881]}, "dispersion_cm-1": {"(ζ, 0, 0)": {"ζ = 0": [0, 0, 0, 48, 71, 74, 78, 89, 97, 98, 109, 118, 122, 127, 137, 143, 151, 159, 164, 185, 201, 204, 221, 228, 241, 252, 264, 281, 295, 305, 308, 326, 347, 353, 359, 394, 405, 411, 427, 438, 448, 464, 473, 518, 524, 675, 687, 706, 720, 726, 727, 821, 829, 846, 847, 871, 883], "ζ = 1/4*": [26, 42, 52, 59, 69, 77, 82, 91, 104, 108, 115, 118, 127, 131, 137, 145, 158, 168, 173, 188, 199, 209, 214, 225, 236, 260, 267, 279, 285, 288, 306, 316, 339, 343, 365, 390, 406, 417, 437, 443, 449, 462, 472, 511, 519, 679, 684, 706, 720, 735, 738, 813, 833, 840, 850, 872, 883], "ζ = 1/2": [39, 53, 62, 62, 71, 85, 92, 96, 98, 107, 109, 116, 128, 136, 145, 156, 161, 177, 183, 205, 206, 211, 212, 223, 245, 250, 253, 274, 275, 282, 297, 314, 323, 341, 370, 390, 409, 425, 432, 446, 455, 459, 475, 503, 513, 682, 686, 706, 720, 741, 747, 809, 836, 836, 851, 872, 883]}, "(0, ζ, 0)": {"ζ = 0": [0, 0, 0, 35, 72, 76, 78, 89, 98, 101, 109, 122, 126, 127, 137, 143, 151, 159, 164, 183, 201, 203, 221, 227, 241, 250, 269, 281, 281, 300, 308, 310, 346, 353, 379, 394, 400, 411, 427, 434, 441, 464, 500, 524, 530, 670, 687, 704, 712, 720, 726, 763, 829, 847, 852, 877, 883], "ζ = 1/4*": [23, 26, 40, 43, 64, 74, 79, 89, 94, 104, 112, 120, 122, 130, 136, 143, 150, 158, 170, 185, 195, 205, 216, 225, 241, 255, 261, 273, 279, 300, 311, 323, 340, 353, 378, 392, 398, 413, 427, 435, 440, 469, 495, 519, 538, 673, 685, 705, 711, 721, 726, 767, 820, 844, 856, 869, 890], "ζ = 1/2": [28, 44, 50, 62, 63, 70, 76, 76, 96, 107, 113, 119, 124, 129, 139, 141, 148, 160, 176, 185, 194, 205, 210, 222, 242, 258, 260, 263, 278, 302, 315, 326, 339, 352, 377, 388, 398, 416, 426, 436, 440, 476, 486, 517, 542, 678, 682, 707, 708, 722, 726, 772, 809, 844, 857, 866, 894]}, "(0, 0, ζ)": {"ζ = 0": [0, 0, 0, 34, 71, 78, 78, 89, 97, 98, 109, 119, 122, 127, 137, 144, 151, 162, 164, 183, 201, 211, 221, 228, 241, 252, 263, 281, 281, 302, 308, 325, 347, 348, 353, 394, 405, 411, 427, 433, 449, 464, 477, 524, 536, 683, 687, 708, 719, 720, 726, 814, 829, 837, 847, 864, 883], "ζ = 1/4*": [17, 23, 28, 46, 66, 74, 78, 83, 92, 96, 115, 122, 126, 128, 135, 145, 147, 164, 170, 185, 197, 207, 226, 231, 235, 247, 262, 268, 283, 308, 316, 327, 346, 348, 354, 395, 404, 411, 424, 437, 447, 463, 474, 513, 546, 684, 686, 709, 719, 720, 726, 813, 830, 838, 845, 865, 882], "ζ = 1/2": [-16, 35, 46, 54, 63, 65, 80, 86, 92, 94, 105, 124, 132, 132, 136, 142, 148, 166, 173, 189, 196, 211, 214, 227, 235, 246, 253, 273, 280, 312, 322, 327, 344, 350, 355, 398, 400, 412, 422, 442, 445, 461, 471, 507, 552, 684, 686, 710, 719, 720, 726, 812, 830, 841, 842, 866, 881]}}, "density_of_states": {"bin_width_cm-1": 50, "percent_of_modes": [4, 12, 12, 9, 8, 8, 6, 5, 7, 4, 3, 0, 0, 4, 7, 1, 4, 5], "percent_imaginary": "<0.1"}, "mean_frequency_cm-1": null, "zero_point_energy_meV_per_atom": null, "vibrational_entropy_J_per_K_mol_atoms": null, "isochoric_heat_capacity_J_per_K_mol_atoms": null}, "structure": {"cell": {"a": 5.374, "b": 7.079, "c": 7.975, "alpha": 85.67, "beta": 89.52, "gamma": 85}, "sites": [["Ba", "1a", 0, 0, 0], ["Sc", "1b", 0, 0, 0.5], ["Sc", "1e", 0.5, 0.5, 0], ["Se", "2i", 0.0063, 0.5479, 0.735], ["Se", "2i", 0.4766, 0.1992, 0.687], ["O", "2i", 0.0231, 0.7119, 0.5721], ["O", "2i", 0.16, 0.6424, 0.8936], ["O", "2i", 0.2459, 0.9359, 0.2999], ["O", "2i", 0.2744, 0.03, 0.6782], ["O", "2i", 0.2976, 0.4155, 0.2095], ["O", "2i", 0.4368, 0.241, 0.895]], "relaxed_in": "r²SCAN", "starting_structure": "a calculated one from the Open Quantum Materials Database"}, "ground_state": {"method": "r²SCAN", "program": "our DFT code", "energy_above_hull_meV_per_atom": 0, "magnetic_order": "none"}, "notes_on_the_results": {"notes": ["There are imaginary modes at 1 of the 8 wavevectors that were calculated. The lowest calculated mode is 16i cm⁻¹ at q = (0, 0, 1/2). It has 50% of its kinetic energy on Ba and 36% on O. So the crystal would probably distort at 0 K, unless zero-point motion prevents it. Heat can make such a structure stable, which harmonic phonons can't show.", "The optical frequencies at Γ are without the shift of the longitudinal modes, which takes none above the highest.", "The sums over the modes don't count as values, since they need every mode to be real. With every imaginary mode taken as a real one of the same size, the sums over the zone give a mean frequency of 353 cm⁻¹, a zero-point energy of 65.7 meV per atom, and at 298 K an entropy of 23.1 and a heat capacity of 19.0 J/(K·mol of atoms). The lowest gap in the spectrum runs from 565 to 669 cm⁻¹."]}, "run_times": {"this_property": ["Our DFT code, r²SCAN single point, 69 runs (19 atoms, 48 k-points): 28 to 38 s each on 4 vCPUs (AMD EPYC), summing to 38 min.", "Our DFT code, r²SCAN single point, 220 runs (38 atoms, 24 k-points): 15 to 42 s each on 16 vCPUs, summing to 91 min.", "Our DFT code, r²SCAN DFPT permittivity and Born charges with their ground state (19 atoms, 36 k-points, further k-points of its own for the field's response): 24 s on 16 vCPUs (AMD EPYC).", "phonopy, phonon spectrum and thermal properties from given force constants (19 atoms): 27 s on 4 vCPUs (Intel Xeon).", "phonopy, phonon density of states from given force constants (19 atoms): 9 s on 4 vCPUs (Intel Xeon).", "phonopy, phonon dispersion from given force constants (19 atoms): 2 s on 4 vCPUs (Intel Xeon).", "Together these used 27 vCPU-hours."]}}